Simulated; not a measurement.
{"formula": "VMoO2", "space_group": "Pc", "property": "magnetic ordering temperature, exchange couplings and magnons", "method": {"name": "r²SCAN linear response, with a classical Monte Carlo", "program": "Our DFT code and UppASD 6.0.2", "known_error": "On insulators it came within a fifth of the measured ordering temperature for 10 of 16 in our first test, but within a quarter for only 3 of 11 in a second, where it gave 0.5 to 5 times the measured one."}, "notes": ["The spins are turned slightly, with all the electrons free to relax, and the energy is mapped on E = −Σ J e·e over pairs of unit vectors, so a positive J favours parallel spins.", "The response is on a k-mesh of 480 points, with 172 empty bands and a smearing of 0.1 eV.", "The response leaves out the U with which the crystal was relaxed.", "The Curie–Weiss temperature is much rougher than an ordering temperature, and can have the wrong sign where couplings compete.", "The remaining notes are on the crystal's structure and ground state.", "The gap in r²SCAN+U may be too narrow, but a U on Mo or W can also open a gap in a crystal that is really a metal.", "r²SCAN+U can choose the wrong magnetic order, or give one to a crystal that really has none.", "In r²SCAN+U, our DFT code puts Mo₂O₃, of which our lists have no measured sample, 0.2 eV per Mo below a mixture of Mo and MoO₂, while VASP, whose U acts on differently defined d orbitals, puts it 0.1 above. So the energy of a reaction in which trivalent Mo changes its valence is unsure by a few tenths of an eV per Mo, which can bear on the energy above the hull.", "With a U, an order of the d orbitals can distort a crystal far more than it really does."], "caution": "The crystal's structure or ground state is in some doubt; see the notes after the results.", "structure": {"cell": {"a": 6.547, "b": 3.053, "c": 5.258, "beta": 106.36}, "sites": [["V", "2a", 0, 0.2474, 0], ["Mo", "2a", 0.4992, 0.2992, 0.5022], ["O", "2a", 0.162, 0.2367, 0.3845], ["O", "2a", 0.837, 0.2738, 0.6134]], "relaxed_in": "r²SCAN+U (U = 1 eV on V and 2.7 eV on Mo)", "starting_structure": "a calculated one from the Alexandria database"}, "values": {"neel_temperature_K": null}, "ground_state": {"method": "r²SCAN+U", "program": "our DFT code", "energy_above_hull_meV_per_atom": 243, "magnetic_order": "antiferromagnetic"}, "notes_on_the_results": {"notes": ["Since this calculation closes the gap, none of the figures below is given as a value.", "In this calculation it is a metal, although the ground state has a gap, so what follows are a metal's couplings and may be far from the insulator's. Its spins are V 1.86 and Mo 2.68 μB, with what they induce around them.", "The chief couplings in meV, each with the first atom's number of such neighbours and how their spins lie: Mo–Mo −159.4 (2 at 2.90 Å, opposed), −81.4 (2 at 3.05 Å, opposed), −31.2 (2 at 3.20 Å, parallel), +20.3 (2 at 5.26 Å, parallel); V–V +4.9 (2 at 3.03 Å, parallel), −9.3 (2 at 3.05 Å, opposed), −1.5 (2 at 3.05 Å, opposed); V–Mo −11.5 (1 at 3.55 Å, opposed), +5.7 (1 at 3.57 Å, parallel), +3.8 (1 at 3.57 Å, parallel), −0.1 (1 at 3.57 Å, opposed).", "All of one atom's couplings add up to: V +63.0, Mo +496 meV. In such a sum each counts as positive where it favours this order. The model fades them out between 7 and 14 Å, and each sum is of the faded ones, though the chief couplings are given whole. In the model, parallel spins lie 267 meV per spin above this order, with the structure held.", "In the model this order is stable against every small turn, so no spiral, canting or other order lies lower.", "In a classical Monte Carlo (UppASD) it orders at 847 K, against 1820 K in mean field. The Curie–Weiss temperature is −1310 K.", "Magnons, by UppASD's linear spin-wave theory without anisotropy: their band is 404 meV wide, and long waves travel at 45 km/s in the fastest direction and 19 in the slowest. The higher magnons would be broadened by the electrons' spin flips.", "The remaining notes are on the crystal's structure and ground state.", "The crystal's relaxation began in space group R-3m with 4 atoms in the primitive cell, and didn't keep that symmetry.", "The lowest calculated mixture of competing phases rests on the fitted energy of Mo, with which that metal's compounds are usually off by 0.1 eV for each of its atoms, and seldom by over 0.3. Alloys and other metal-rich compounds of Mo are left out in r²SCAN+U, and one of them might lower the mixture.", "A U works against bonds between atoms of Mo or W, and favours moments in their place: in our tests with r²SCAN, it removed the pairs of MoO₂'s measured structure, and took the real La₂Mo₂O₇ from 9 to 67 meV per atom above the hull. Here such atoms have moments and lie near enough to bond, so those moments, the structure and any gap may be false, and the crystal may seem more stable than it is."]}, "run_times": {"this_property": ["Our DFT code, r²SCAN single point (16 atoms, 75 k-points, spin-polarised, light settings): 40 s on 4 vCPUs (AMD EPYC).", "Our DFT code, r²SCAN single point with exchange couplings (16 atoms, 480 k-points, spin-polarised): 2.0 h on 16 vCPUs (AMD EPYC).", "UppASD, classical Heisenberg Monte Carlo temperature scan with the model's ground state and spin waves (8 spins and 1,788 couplings per cell, supercells of some thousands of spins): 41 s on 16 vCPUs (AMD EPYC).", "Together these used 32 vCPU-hours."]}}